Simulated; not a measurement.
{"formula": "ScPt5", "space_group": "Cmmm", "property": "orbital make-up of the electronic states", "method": {"name": "r²SCAN, with Löwdin's projections of the states", "program": "our DFT code", "known_error": "In our tests on 61 crystals, our DFT code and VASP agreed within 0.05 eV on a centre and 1 point on a share nine times in ten, but another choice of orbitals often changes a share by 10 to 60% of itself, and typically moves a centre by 0.1 eV, or by 0.3 for an early metal's d and 0.7 for a metal's p."}, "notes": ["Our DFT code projects the states on free atoms' orbitals, made orthogonal by Löwdin's method, and our own script averages over energy, so counts and shares are approximate.", "A shell's centre is the mean energy of the middle 80% of its filled states, over all its element's atoms, and its marks are the means around their 10% and 90% points. Its count includes its share of the bonds, so a formally empty shell has one too.", "Energies are from the Fermi level, and states are counted down to −12 eV, or −17 for Sc 3d. A shell may have gaps between its marks, so its centre is a mean and needn't be a level. Weight in a distant band can pull a mark far out, and the centre too.", "Densities of states are of both spins, and are converged to about 5%, except beside narrow peaks and in dips. Those at the Fermi level are averaged over about 0.1 eV, so beside a steep edge they take in its tail.", "The rest of the states lies in shells that aren't named, such as most elements' outer s, or in no orbital, as between the atoms. Most metals' empty p shells aren't projected on, so their neighbours' counts and shares take in part of that weight.", "The d shell of Sc is wide enough to take in part of the neighbours' states, so its weight in the filled states and at the Fermi level can be too high.", "These states are calculated without spin–orbit coupling, which would split Pt 5d."], "values": {"filled_shells": {"Sc 3d": {"electrons_per_atom": 1.8, "centre_eV": -3.27, "lower_mark_eV": -6.0, "upper_mark_eV": -1.0}, "Pt 5d": {"electrons_per_atom": 9.0, "centre_eV": -3.39, "lower_mark_eV": -5.8, "upper_mark_eV": -1.0}}, "states_at_the_fermi_level_per_eV_per_atom": 0.95, "mean_states_per_eV_per_atom_in_ranges_from_the_fermi_level": {"−1.5 to 0 eV": 0.95, "−0.3 to 0 eV": 0.81, "0 to 0.3 eV": 0.67, "0 to 1.5 eV": 0.41}, "shares_at_the_fermi_level_percent": {"Pt 5d": 89, "Sc 3d": 3, "the rest": 8}, "states_at_the_fermi_level_per_eV_per_atom_of_its_element": {"Sc 3d": 0.18, "Pt 5d": 1.01}}, "structure": {"cell": {"a": 3.938, "b": 12.015, "c": 3.966}, "sites": [["Sc", "2a", 0, 0, 0], ["Pt", "2c", 0.5, 0, 0.5], ["Pt", "4i", 0, 0.3387, 0], ["Pt", "4j", 0, 0.1687, 0.5]], "relaxed_in": "r²SCAN", "starting_structure": "a calculated one from the Alexandria database"}, "ground_state": {"method": "r²SCAN", "program": "our DFT code", "energy_above_hull_meV_per_atom": 6, "magnetic_order": "none"}, "notes_on_the_results": {"notes": ["Within 1.5 eV of the Fermi level the density of states, per eV and atom and averaged over about 0.1 eV, is highest (1.27) at −1.45 eV. Within 1.5 eV of the Fermi level it is lowest (0.26) at +1.05 eV."]}, "run_times": {"this_property": ["Our DFT code, r²SCAN single point with density of states (6 atoms, 900 k-points, 5,508-point k-mesh for the density of states): 24 s on 16 vCPUs (AMD EPYC)."]}}